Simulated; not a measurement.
{"title": "Y dissolved in Rh", "series": ["Guests in Rh, on the host's site", "Y in elemental metals, on the host's site"], "method": "Plane-wave PAW DFT in our DFT code, in a neutral periodic cell of the ideal crystal, of fixed size, at 0 K, with no zero-point energy or spin–orbit coupling. The learned potential PET-OMat-S 1.0 proposed starting structures, and gives none of the values. r²SCAN relaxed them with quicker settings: a 2×2×2 k-mesh, a smearing of 0.2 eV, coarser grids, larger cores for a host's late metals, and plane waves that fade out around 390 eV. r²SCAN's energies are single points at those structures, on a 6×6×6 mesh (interpolated from a coarser one) with that cutoff at 450 eV and a search for lower electronic and magnetic states, and are extrapolated from a smearing of 0.1 eV to none. PBEsol, RPBE and optB86b-vdW gave single points on the coarse mesh, with spin only where r²SCAN has moments and with those structures stretched to each one's own lattice, and take r²SCAN's correction for the mesh.", "definitions": "A solution energy is that of putting one guest atom in the crystal, and is positive where that costs energy. The guest comes from hexagonal close-packed Y. A removed host atom joins the host. A relaxation volume is by how much the defect would swell a free crystal, from the cell's pressure. The strain energy is roughly what that swelling would take off the solution energy, and hasn't been taken off. A route's highest saddle includes the making of any vacancy, and so is its activation energy in equilibrium, along its easiest direction. Routes and sites that aren't listed aren't compared, and may be lower.", "known_errors": "These solution energies haven't been checked against measurements. In metals, solutes' activation energies by vacancies were on average 6% off the measured ones, and their differences 74%. That misses our mark for the differences. In tests, a final mesh 1.6 times as dense moved 9 solution energies by 0.03 eV on average (0.9% of their size, and 0.06 eV at most). Cells of twice the size moved 15 solution energies by 0.05 eV on average (1.4% of their size, and 0.19 eV at most). VASP in our DFT code's place moved 9 solution energies by 0.01 eV on average (0.3% of their size, and 0.03 eV at most).", "host": {"name": "Rh", "structure": "face-centred cubic", "space_group": "Fm-3m (225)", "r²SCAN lattice constants, Å": [3.801, 3.801, 3.801], "r²SCAN bulk modulus, GPa": 280, "supercell": "108 sites, at least 11.4 Å from their images"}, "sites": {"on the Rh site": {"solution energy, eV": {"r²SCAN": -1.05, "PBEsol": -0.74, "RPBE": -0.91, "optB86b-vdW": -1.0}, "agreement": "r²SCAN, PBEsol, RPBE and optB86b-vdW put it from -1.05 to -0.74 eV, a spread of 30% of r²SCAN's value.", "in r²SCAN": {"guest's nearest atoms' distances, Å": {"Rh": [2.76, 2.76, 2.76, 2.76, 2.76, 2.76, 2.76, 2.76, 2.76, 2.76, 2.76, 2.76]}, "guest's Bader charge, e": 1.58, "guest's Bader volume, Å³": 11.6, "guest's moment, μB": 0.0, "relaxation volume, Å³": 9.6, "those distances in the perfect crystal, Å": {"Rh": [2.69, 2.69, 2.69, 2.69, 2.69, 2.69, 2.69, 2.69, 2.69, 2.69, 2.69, 2.69]}, "guest's distance from the site, Å": 0.0, "largest move of a host atom, Å": 0.07, "strain energy of the fixed cell, eV": 0.05, "atoms around the guest (x y z from it, Å)": "Rh 1.95 1.95 0.00; Rh 0.00 1.95 1.95; Rh 1.95 0.00 1.95; Rh 0.00 1.95 -1.95; Rh 1.95 0.00 -1.95; Rh 1.95 -1.95 0.00; Rh -1.95 0.00 1.95; Rh -1.95 1.95 0.00; Rh 0.00 -1.95 1.95; Rh -1.95 0.00 -1.95; Rh -1.95 -1.95 0.00; Rh 0.00 -1.95 -1.95"}}}, "compared": {"each route's highest saddle over the guest on its lowest site, eV": {"by vacancies": {"r²SCAN": 3.14, "PBEsol": 3.59, "RPBE": 2.91, "optB86b-vdW": 3.34}}}, "run_times": ["r²SCAN relaxation of the perfect supercell, in our DFT code (108 atoms): 53 s on 16 vCPUs (AMD EPYC).", "r²SCAN single points at the full cutoff, on the fine mesh with a search for lower electronic states, and on the coarse mesh, in our DFT code (108 atoms): 690 s on 16 vCPUs (AMD EPYC).", "single points in PBEsol, RPBE, optB86b-vdW, in our DFT code (108 atoms): 174 s on 8 vCPUs (AMD EPYC).", "relaxations of a reference crystal or molecule in each functional, in our DFT code, 4 runs (1 to 2 atoms): 6 to 14 s each on 8 vCPUs (AMD EPYC).", "a search for single sites' forms with the learned potential PET-OMat-S 1.0, which only proposes structures (108 atoms): 73 s on 4 vCPUs (AMD EPYC).", "r²SCAN relaxations of one site, in our DFT code (108 atoms): 68 s on 8 vCPUs (AMD EPYC).", "r²SCAN single points at the full cutoff, on the fine mesh with a search for lower electronic states, and on the coarse mesh, in our DFT code (108 atoms): 43 s on one H100.", "single points in PBEsol, RPBE, optB86b-vdW, in our DFT code (108 atoms): 12 s on one H100."]}